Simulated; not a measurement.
{"formula": "K2Cu2GeBr6", "space_group": "C2/m", "property": "refractive index and optical absorption", "method": {"name": "r²SCAN+rVV10 by independent particles, moved to HSE06's gap, without excitons, local fields, phonons or spin–orbit coupling", "program": "dft", "known_error": "In our tests on 54 crystals with direct gaps over 1.2 eV, it missed the refractive index measured below the gap by 3% on average, while Abbe numbers were about a quarter too high, and absorption near the edge was often only half the measured."}, "notes": ["The onsets share the error of HSE06's gap. In our tests on 80 compounds of Cu or Ag, HSE06 missed the measured gap by 0.35 eV on average, and was usually too narrow.", "Coordinates of k are in the reciprocal axes of the conventional cell.", "The remaining notes are on the crystal's structure and ground state.", "r²SCAN binds monovalent Cu in halides too weakly against divalent Cu and the metal, by 0.3 to 0.5 eV for each Cu atom in our tests against measurement. So it makes the real CuCl, CuBr and CuI unstable, and halides with less Cu too stable.", "r²SCAN+rVV10 puts Cu's and Ag's filled d levels too high, so such a compound's gap is typically 1 to 2 eV too narrow, and can close."], "values": {"refractive_index_at_long_wavelengths": 2.09, "electronic_permittivity": 4.38, "refractive_index_at_589_nm": 2.25, "refractive_index_at_589_nm_by_polarisation": {"at 7° from c": 2.19, "along b": 2.23, "nearly perpendicular to the bc plane": 2.34}, "birefringence_at_long_wavelengths": 0.117, "birefringence_at_589_nm": 0.155, "abbe_number": null, "onset_of_direct_absorption_at_1_per_μm_eV": 2.74, "onset_above_band_gap_eV": 0.22, "onset_of_direct_absorption_at_10_per_μm_eV": 3.11, "direct_absorption_at_589_nm_per_μm": 0, "efficiency_of_an_ideal_solar_cell_0.5_μm_thick_by_direct_absorption_percent": 7.4}, "structure": {"cell": {"a": 13.149, "b": 7.61, "c": 7.596, "beta": 121.46}, "sites": [["K", "4i", 0.2383, 0, 0.7101], ["Cu", "4i", 0.4518, 0, 0.3038], ["Ge", "2a", 0, 0, 0], ["Br", "4i", 0.2423, 0, 0.1388], ["Br", "8j", 0.0574, 0.247, 0.3105]], "relaxed_in": "r²SCAN+rVV10", "starting_structure": "a calculated one from the Alexandria database"}, "ground_state": {"method": "r²SCAN+rVV10", "program": "dft", "energy_above_hull_meV_per_atom": 71, "magnetic_order": "none"}, "notes_on_the_results": {"notes": ["Every transition is moved up by 0.96 eV, which makes the least direct gap 2.70 eV, as in HSE06. The band gap in HSE06 is 2.52 eV, and without phonons nothing is absorbed between the two.", "The transition across r²SCAN+rVV10's least direct gap, at a point near k = (0, 0.05, 0.5), is weak: its Kane energy 2|p|²/m is 0.45 eV, as a mean over polarisations. The first transition at that point whose mean Kane energy is 1 eV or more lies 1.50 eV higher.", "Some polarisation reaches 1 per μm at 2.70 eV, and at 2.98 eV all of them do, a spread of 0.28 eV. The first polarisation lies at 53° from c and the last at 25° from a, 86° apart.", "Up to 10 eV, the mean ε₂, smoothed by 0.1 eV, has peaks of 4.5 at 4.1 eV and 3.6 at 6.8 eV.", "The mean index rises by 0.1821 from 656 to 486 nm, for an Abbe number of 6.9, which doesn't count, since the crystal absorbs at or near those wavelengths.", "Sunlight (AM1.5G) offers 6.0 mA/cm² above the band gap of 2.52 eV, of which a film 500 nm thick on a mirror, with no reflection at its front, absorbs 3.6 by direct transitions. With only the radiative loss of a perfect absorber with that gap, a film's efficiency would be 7.4%."]}, "run_times": {"this_property": ["HSE06 single point with band energies (11 atoms, 3×3×3 k-mesh, bands at 8 k-points): 31 s on 16 vCPUs (Intel Xeon).", "r²SCAN+rVV10 single point with independent-particle optics (11 atoms, 48 k-points, 114 bands, k·p interpolation between the k-points): 44 s on 4 vCPUs (Intel Xeon).", "r²SCAN+rVV10 single point with independent-particle optics (11 atoms, 48 k-points, 1 k-point for the optics, 21 empty bands): 26 s on 4 vCPUs (Intel Xeon).", "Together these used 13 vCPU-minutes."]}}